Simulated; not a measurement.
{"formula": "BaLaZn2Si2", "space_group": "P-3m1", "property": "Bader charges", "method": {"name": "r²SCAN, with Bader's analysis of the density", "program": "our DFT code", "known_error": "In our tests on over 100 crystals, our DFT code's and VASP's mean charges of an element differed by 0.01 e in the median, and by about 0.3 e at most, in perchlorates, where our DFT code's match a calculation with all the electrons."}, "notes": ["A Bader charge is not an oxidation state: in a salt it's usually smaller, and in an alloy it also counts how the atoms share the space.", "Our own script averages the atoms' charges, and gives any maximum of the density on a bond between two like atoms of a non-metal or metalloid to those atoms.", "Electrons between the atoms, as in an electride, count as an atom's unless the density has a maximum there."], "values": {"mean_charges_e": {"Ba": 1.23, "La": 1.5, "Zn": -0.29, "Si": -1.08}, "mean_basin_volumes_Å3": {"Ba": 28.8, "La": 23.1, "Zn": 20.1, "Si": 27.9}}, "structure": {"cell": {"a": 4.27, "c": 9.36}, "sites": [["Ba", "1a", 0, 0, 0], ["La", "1b", 0, 0, 0.5], ["Zn", "2d", "1/3", "2/3", 0.2742], ["Si", "2d", "1/3", "2/3", 0.7282]], "relaxed_in": "r²SCAN", "starting_structure": "a calculated one from the Open Quantum Materials Database"}, "ground_state": {"method": "r²SCAN", "program": "our DFT code", "energy_above_hull_meV_per_atom": 0, "magnetic_order": "none"}, "run_times": {"this_property": ["Our DFT code, r²SCAN single point with Bader charges (6 atoms, 882 k-points): 18 s on 4 vCPUs (AMD EPYC)."]}}